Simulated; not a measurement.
{"formula": "CaY2O4", "space_group": "Cmcm", "property": "electric field gradients and quadrupole couplings", "method": {"name": "r²SCAN", "program": "dft", "known_error": "In our tests on 74 crystals, 83 quadrupole couplings of various elements lay typically 10% from the measured ones, and within 25% four times in five, though small ones can be far off."}, "notes": ["The gradients are for atoms at rest. Vzz is the tensor's principal value of largest size. A coupling is the size of eQVzz/h, for the isotope's tabulated quadrupole moment Q (Stone, IAEA, INDC(NDS)-0833, 2021). A site's number counts its element's sites in the structure's order.", "The remaining notes are on the crystal's structure and ground state.", "The gap in r²SCAN is typically 20 to 30% too narrow, by our tests."], "caution": "The crystal's structure or ground state is in some doubt; see the notes after the results.", "structure": {"cell": {"a": 3.299, "b": 10.991, "c": 10.884}, "sites": [["Ca", "4c", 0, 0.1122, 0.25], ["Y", "8f", 0, 0.3677, 0.0745], ["O", "4a", 0, 0, 0], ["O", "4c", 0, 0.4673, 0.25], ["O", "8f", 0, 0.2673, 0.6133]], "relaxed_in": "r²SCAN", "starting_structure": "a calculated one from the Materials Project"}, "values": {"sites": {"Ca": {"Vzz_1e21_V_per_m2": 3.82, "asymmetry": 0.63, "isotope": "43Ca", "quadrupole_coupling_size_MHz": 3.76, "highest_NQR_line_MHz": 0.773}, "Y": {"Vzz_1e21_V_per_m2": -6.15, "asymmetry": 0.71}, "O1": {"Vzz_1e21_V_per_m2": -0.74, "asymmetry": 0.49, "Vzz_axis": "at 45° to its shortest bond (to Y)", "isotope": "17O", "quadrupole_coupling_size_MHz": 0.459, "highest_NQR_line_MHz": 0.132}, "O2": {"Vzz_1e21_V_per_m2": -1.15, "asymmetry": 0.33, "Vzz_axis": "along c", "isotope": "17O", "quadrupole_coupling_size_MHz": 0.713, "highest_NQR_line_MHz": 0.209}, "O3": {"Vzz_1e21_V_per_m2": -1.44, "asymmetry": 0.29, "Vzz_axis": "towards a neighbouring Y", "isotope": "17O", "quadrupole_coupling_size_MHz": 0.889, "highest_NQR_line_MHz": 0.262}}}, "ground_state": {"method": "r²SCAN", "program": "dft", "energy_above_hull_meV_per_atom": 74, "magnetic_order": "none"}, "notes_on_the_results": {"notes": ["By Löwdin's projections, O1's p orbital along the axis of Vzz holds 1.68 electrons, and the two across it 1.68 each on average; O2's p orbital along the axis of Vzz holds 1.68 electrons, and the two across it 1.68 each on average; O3's p orbital along the axis of Vzz holds 1.70 electrons, and the two across it 1.67 each on average. These counts move charge from anions to cations, so they compare only between sites with like neighbours, and to about 0.03 electron. In our tests an imbalance of under 0.2 electron followed the gradient poorly.", "The remaining notes are on the crystal's structure and ground state.", "Another structure of this formula, one from the Materials Project in space group Fd-3m, lies 17 meV per atom below the crystal."]}, "run_times": {"this_property": ["r²SCAN single point with electric field gradients (14 atoms, 192 k-points): 15 s on 4 vCPUs (AMD EPYC).", "r²SCAN single point (14 atoms, 192 k-points): 22 s on 4 vCPUs (AMD EPYC).", "Together these used 2.5 vCPU-minutes."]}}